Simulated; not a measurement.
{"fragment": "N(CH3)3", "formula": "C3H9N", "face": "δ-Ni₂Si(100)", "about": "Part of a network of reactions for the thermal atomic layer deposition of Ni2Si on itself. The slab was cut from the crystal at rev-vdW-DF2's lattice (a = 5.016, b = 3.715, c = 7.040 Å), and is 6.9 Å thick, with its lowest 44% of atoms held and Ni outermost. In rev-vdW-DF2 it had the lowest surface energy, by only 1 to 3%, of 57 endings of 9 low-index faces that aren't polar, each in its smallest cell, at chemical potentials midway between those of the film's equilibria with its two neighbouring solids. In rev-vdW-DF2's tests of this slab with Cl, CO and an adatom, a finer k-mesh than the energies' moved an energy of adsorption by up to 0.007 eV (0.5%), a wider cell (where the site was the same) by 0.009 eV (0.7%), and more held layers by 0.07 eV (5.0%), where the percentages are of those energies' mean size. The film is taken to be this form of the crystal, though it may grow in another, or be amorphous.", "method": "Plane-wave PAW DFT. rev-vdW-DF2 made the structures and vibrations, from starts that learned potentials proposed, and r²SCAN+rVV10, optB88-vdW and RPBE are single points on those structures. optB88-vdW is close kin to rev-vdW-DF2, so their agreement shows little, and RPBE has no dispersion, so it binds large fragments too weakly. A star marks what is adsorbed. Each fragment is alone in its cell on a clean face, where a film that grows is crowded and rough. Energies are electronic, with no zero-point energy unless they say so. The slab is Ni48Si24, with its lowest 32 atoms held, in a cell of 1.05 nm² by 22.5 Å, with a dipole correction. Its k-mesh is 2×2 shifted for structures and 3×3 for energies, which are extrapolated from a Gaussian smearing of 0.2 eV. Each energy had a search for lower electronic states. rev-vdW-DF2's also tested for a magnet, and the other methods have spin only where it found one. Free molecules and solids were relaxed in rev-vdW-DF2 too, in cells and meshes of their own, and each method has one cutoff for them and the slab. Atoms count as bonded within 1.22 times the sum of their covalent radii plus 0.1 Å, and hollows of different stacking aren't told apart. Wavenumbers are with the slab held still, so by the reduced mass the stretch of a bond to one of its atoms is too low, by up to about half where that atom is much the lighter.", "search": "The learned potential PET-MAD relaxed 112 starts, which were made by docking it at random sites. It then tried 64 changes to the lowest. Another learned potential relaxed 144 more starts. DFT relaxed 4 of the proposed structures.", "known_errors": ["Against 9 binding energies of H, O and small molecules on Ru, Rh and Ir, derived from measurements, the mean absolute error was 0.33 eV (29% of the mean size) in rev-vdW-DF2, 0.49 (43%) in r²SCAN+rVV10, 0.33 (29%) in optB88-vdW and 0.29 (25%) in RPBE. In rev-vdW-DF2, all of them were too strong. RPBE's error is mostly that of NH₃ and two alkanes, which it binds too weakly or not at all. In rev-vdW-DF2, 7 differences between them of over 0.2 eV (0.61 on average) were 25% off, and 100% had the right sign. So rev-vdW-DF2 missed our pass mark (0.2 eV and 25%, with differences under 50% off and 85% right in sign). Trends between faces are barely tested. No measured case had a halogen, a precursor or a large ligand, or was on Mo or a compound.", "A random 75 early fragments were searched again, about three times as hard and from another seed. In rev-vdW-DF2 that found a state over 0.1 eV lower (3% of a mean formation energy) in 6 of them, by at most 0.8 eV. The larger ones among them had had about 50 to 65 starts on PET-MAD, where later ones have 112."], "adsorption_energy_eV": {"reaction": "N(CH3)3(g) → N(CH3)3*", "rev-vdW-DF2": -1.51, "r²SCAN+rVV10": -1.7, "optB88-vdW": -1.57, "RPBE": -0.58, "range": "1.12 eV, 84% of their mean size (0.19 eV without RPBE)", "signs": "agree"}, "formation_energy_eV": {"reaction": "3 CH4(g) + NH3(g) → N(CH3)3* + 3 H2(g)", "rev-vdW-DF2": 1.12, "r²SCAN+rVV10": 1.26, "optB88-vdW": 1.04, "RPBE": 2.59, "range": "1.55 eV, 103% of their mean size (0.22 eV without RPBE)", "signs": "agree"}, "desorption": {"about": "Whole, by detailed balance with an ideal gas, assuming that every collision sticks with no barrier, on 15 sites a nm². It may react sooner. The adsorbate's atoms vibrate harmonically on a rigid slab, with imaginary modes and those under 50 cm⁻¹ raised to that, which understates the entropy of what is loosely bound.", "°C": [200, 300, 400], "rev-vdW-DF2_zero_point_change_on_adsorbing_eV": 0.07, "free_energy_of_adsorption_at_10_Pa_eV": {"rev-vdW-DF2": [-0.22, 0.03, 0.28], "r²SCAN+rVV10": [-0.41, -0.16, 0.09], "optB88-vdW": [-0.28, -0.03, 0.22], "RPBE": [0.71, 0.96, 1.21]}, "log10_rate_constant_per_s": {"rev-vdW-DF2": [1.7, 4.3, 6.0], "r²SCAN+rVV10": [-0.3, 2.6, 4.6], "optB88-vdW": [1.0, 3.7, 5.6], "RPBE": [11.6, 12.5, 13.0], "range": [11.9, 9.9, 8.4], "range_without_RPBE": [2.0, 1.7, 1.4]}}, "in_rev-vdW-DF2": {"bonded": "N to 1 Ni", "bonds_to_the_slab_Å": {"N5–Ni(s)": [2.04]}, "own_bonds_Å": {"C1–N5": 1.48, "N5–C6": 1.48, "N5–C10": 1.48}, "bader_charge_e": 0.1, "bader_charges_e": {"C1": 0.3, "N5": -0.93, "C6": 0.29, "C10": 0.29}, "work_function_eV": {"clean": 4.95, "with_it": 3.94}, "d_band_centre_of_the_bonded_atoms_when_clean_eV": -1.33, "largest_move_of_a_slab_atom_Å": 0.11, "wavenumbers_cm-1": "51 54 62 188 214 215 271 317 324 416 418 492 814 977 977 1031 1083 1087 1195 1220 1223 1385 1387 1416 1420 1422 1425 1441 1445 1452 2889 2891 2898 2980 2981 3003 3028 3032 3044", "structure_Å": "C1 0.00 0.00 2.62; H2 -0.73 -0.70 2.20; H3 -0.04 -0.04 3.72; H4 -0.25 1.01 2.28; N5 1.36 -0.35 2.14; C6 2.33 0.59 2.73; H7 2.29 0.55 3.84; H8 3.35 0.33 2.40; H9 2.10 1.61 2.40; C10 1.68 -1.72 2.61; H11 2.68 -2.00 2.26; H12 1.66 -1.76 3.72; H13 0.96 -2.44 2.20; Ni(s) 1.43 -0.27 0.11"}, "run_times": ["a search for a fragment's poses with the learned potential PET-MAD (85 atoms): 529 s on 16 vCPUs (Intel Xeon).", "relaxations with a learned potential, and not DFT (85 atoms): 28 s on one shared H100.", "rev-vdW-DF2 relaxation of a slab, 5 runs (72 to 85 atoms): 23 to 742 s each on 16 vCPUs (AMD EPYC, Intel Xeon).", "rev-vdW-DF2 single point on a slab, with a search for lower electronic states, 3 runs (72 to 85 atoms): 21 to 226 s each on 16 vCPUs (AMD EPYC).", "r²SCAN+rVV10 single point on a slab, with a search for lower electronic states, 2 runs (72 to 85 atoms): 89 to 125 s each on 16 vCPUs (AMD EPYC).", "optB88-vdW single point on a slab, with a search for lower electronic states, 2 runs (72 to 85 atoms): 32 to 46 s each on 16 vCPUs (AMD EPYC).", "RPBE single point on a slab, with a search for lower electronic states, 2 runs (72 to 85 atoms): 26 to 101 s each on 16 vCPUs (AMD EPYC, Intel Xeon).", "rev-vdW-DF2 force constants of an adsorbate by finite differences in the DFT code, 3 runs (85 atoms): 356 to 508 s each on 16 vCPUs (AMD EPYC, Intel Xeon)."]}